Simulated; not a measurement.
{"formula": "Ti2Fe3Al", "space_group": "P6_3/mmc", "property": "electric field gradients and quadrupole couplings", "method": {"name": "r²SCAN", "program": "dft", "known_error": "In our tests on 74 crystals, none a known magnet or with a U, 83 quadrupole couplings lay typically 10% from the measured ones, but small ones can be far off, and in four salts with nearly degenerate d orbitals Fe's Mössbauer splittings were mostly 1.6 to 3 times too large."}, "notes": ["The gradients are for atoms at rest. Vzz is the tensor's principal value of largest size. A coupling is the size of eQVzz/h, for the isotope's tabulated quadrupole moment Q (Stone, IAEA, INDC(NDS)-0833, 2021).", "The gradients are those of the magnetic state, whose order, uneven filling of the orbitals or slight distortion can give a site a gradient or an asymmetry that the structure's symmetry forbids. Where it makes a site's atoms differ, the largest is given. An NQR line leaves out the hyperfine field of that order, which would split it.", "The remaining notes are on the crystal's structure and ground state.", "r²SCAN can give a metal moments that are too large, or that the real one lacks, and can choose the wrong order."], "caution": "Some of these results are doubtful; see the notes after them.", "values": {"sites": {"Ti": {"Vzz_1e21_V_per_m2": -0.44, "asymmetry": 0.0, "isotope": "49Ti", "quadrupole_coupling_size_MHz": 2.65, "highest_NQR_line_MHz": 0.569}, "Fe": {"Vzz_1e21_V_per_m2": -5.78, "asymmetry": 0.19}, "Al": {"Vzz_1e21_V_per_m2": -2.19, "asymmetry": 0.0, "Vzz_axis": "along c", "isotope": "27Al", "quadrupole_coupling_size_MHz": 7.77, "highest_NQR_line_MHz": 2.33}}}, "structure": {"cell": {"a": 4.842, "c": 7.991}, "sites": [["Ti", "4f", "1/3", "2/3", 0.0652], ["Fe", "6h", 0.8281, 0.6562, 0.25], ["Al", "2a", 0, 0, 0]], "relaxed_in": "r²SCAN", "starting_structure": "a guess, made by putting other elements into another crystal's structure, and relaxing or resizing it with learned potentials"}, "ground_state": {"method": "r²SCAN", "program": "dft", "energy_above_hull_meV_per_atom": 0, "magnetic_order": "ferrimagnetic"}, "notes_on_the_results": {"notes": ["By Löwdin's projections, Al's p orbital along the axis of Vzz holds 0.99 electrons, and the two across it 0.95 each on average. These counts move charge from anions to cations, so they compare only between sites with like neighbours, and to about 0.03 electron. In our tests an imbalance of under 0.2 electron followed the gradient poorly.", "At Ti and Fe, a coarser mesh of k-points may change the gradient by up to a quarter, or by 0.04 × 10²¹ V/m² where it is small."]}, "run_times": {"this_property": ["r²SCAN single point with electric field gradients, 2 runs (12 atoms, spin-polarised): 12 s (700 k-points) and 23 s (1,352 k-points) on 16 vCPUs (AMD EPYC).", "r²SCAN single point (12 atoms, 700 k-points, spin-polarised): 16 s on 16 vCPUs (AMD EPYC).", "Together these used 14 vCPU-minutes."]}}